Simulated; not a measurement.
{"formula": "EuB2S4", "space_group": "P2_1/c", "property": "electric field gradients and quadrupole couplings", "method": {"name": "r²SCAN", "program": "dft", "known_error": "In our tests on 74 crystals, none a known magnet or with a U, 83 quadrupole couplings lay typically 10% from the measured ones, but small ones can be far off, and in four salts with nearly degenerate d orbitals Fe's Mössbauer splittings were mostly 1.6 to 3 times too large."}, "notes": ["The gradients are for atoms at rest. Vzz is the tensor's principal value of largest size. A coupling is the size of eQVzz/h, for the isotope's tabulated quadrupole moment Q (Stone, IAEA, INDC(NDS)-0833, 2021). A site's number counts its element's sites in the structure's order.", "Spin–orbit coupling is left out, which can move the gradients at and beside Eu. In our tests it moved some heavy elements' by next to nothing, and Bi's in Bi₂Se₃ by over half.", "We haven't compared a gradient at Eu with measurement, so the known error doesn't cover it.", "The gradients are those of the magnetic state, whose order, uneven filling of the orbitals or slight distortion can give a site a gradient or an asymmetry that the structure's symmetry forbids. Where it makes a site's atoms differ, the largest is given. An NQR line leaves out the hyperfine field of that order, which would split it.", "The remaining notes are on the crystal's structure and ground state.", "r²SCAN can make the volume of a compound of divalent Eu 5% too small.", "r²SCAN puts europium's filled 4f states too high, so the real gap may be much wider than r²SCAN's.", "r²SCAN can choose the wrong magnetic order, or give one to a crystal that really has none."], "caution": "Some of these results are doubtful; see the notes after them.", "structure": {"cell": {"a": 6.427, "b": 14.094, "c": 6.101, "beta": 109.85}, "sites": [["Eu", "4e", 0.189, 0.1032, 0.3007], ["B", "4e", 0.2697, 0.7273, 0.8247], ["B", "4e", 0.4671, 0.5836, 0.5729], ["S", "4e", 0.0821, 0.7395, 0.0106], ["S", "4e", 0.2629, 0.0067, 0.8584], ["S", "4e", 0.3728, 0.5984, 0.8365], ["S", "4e", 0.4696, 0.1963, 0.0566]], "relaxed_in": "r²SCAN", "starting_structure": "a measured one from the Crystallography Open Database"}, "values": {"sites": {"Eu": {"Vzz_1e21_V_per_m2": -6.63, "asymmetry": 0.34, "isotope": "151Eu", "quadrupole_coupling_size_MHz": 145, "highest_NQR_line_MHz": 42.5}, "B1": {"Vzz_1e21_V_per_m2": 0.18, "asymmetry": 0.67, "Vzz_axis": "at 83° to its shortest bond (to S)", "isotope": "11B", "quadrupole_coupling_size_MHz": 0.176, "highest_NQR_line_MHz": 0.095}, "B2": {"Vzz_1e21_V_per_m2": 0.51, "asymmetry": 0.99, "isotope": "11B", "quadrupole_coupling_size_MHz": 0.496, "highest_NQR_line_MHz": 0.286}, "S1": {"Vzz_1e21_V_per_m2": -12.0, "asymmetry": 0.88, "isotope": "33S", "quadrupole_coupling_size_MHz": 20.2, "highest_NQR_line_MHz": 11.3}, "S2": {"Vzz_1e21_V_per_m2": -12.0, "asymmetry": 0.38, "isotope": "33S", "quadrupole_coupling_size_MHz": 20.2, "highest_NQR_line_MHz": 10.3}, "S3": {"Vzz_1e21_V_per_m2": -11.8, "asymmetry": 0.83, "isotope": "33S", "quadrupole_coupling_size_MHz": 19.7, "highest_NQR_line_MHz": 10.9}, "S4": {"Vzz_1e21_V_per_m2": -12.8, "asymmetry": 0.81, "isotope": "33S", "quadrupole_coupling_size_MHz": 21.5, "highest_NQR_line_MHz": 11.9}}}, "ground_state": {"method": "r²SCAN", "program": "dft", "energy_above_hull_meV_per_atom": 0, "magnetic_order": "ferromagnetic"}, "notes_on_the_results": {"notes": ["By Löwdin's projections, B1's p orbital along the axis of Vzz holds 0.77 electrons, and the two across it 0.78 each on average; B2's p orbital along the axis of Vzz holds 0.74 electrons, and the two across it 0.78 each on average. These counts move charge from anions to cations, so they compare only between sites with like neighbours, and to about 0.03 electron. In our tests an imbalance of under 0.2 electron followed the gradient poorly.", "Where the asymmetry is near 1, Vzz's sign and axis say little."]}, "run_times": {"this_property": ["r²SCAN single point with electric field gradients (28 atoms, 96 k-points, spin-polarised): 65 s on 16 vCPUs (AMD EPYC).", "r²SCAN single point (28 atoms, 96 k-points, spin-polarised): 71 s on 16 vCPUs (AMD EPYC).", "Together these used 36 vCPU-minutes."]}}